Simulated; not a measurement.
{"formula": "PbMnBr6", "space_group": "P-31m", "property": "orbital make-up of the electronic states", "method": {"name": "r²SCAN+U+rVV10 (U = 1.7 eV on Mn), with Löwdin's projections of the states", "program": "our DFT code", "known_error": "In our tests on eleven compounds of Cr to Ni, VASP's U, which acts on other orbitals than our DFT code's, gave the d states 1 to 9 points more of the valence edge, in one made the lowest empty state another band's, and moved the d states' centre up by up to 0.4 eV and the anion's p down by up to 0.6 in the five where those were compared, while another choice of orbitals often changes a share by 10 to 60% of itself."}, "notes": ["Our DFT code projects the states on free atoms' orbitals, made orthogonal by Löwdin's method, and our own script averages over energy, so counts and shares are approximate.", "A shell's centre is the mean energy of the middle 80% of its filled states, over all its element's atoms, and its marks are the means around their 10% and 90% points. Its count includes its share of the bonds, so a formally empty shell has one too.", "Energies are from the valence-band top, and states are counted down to −12 eV, or −17 for Pb 6s, Pb 6p and Br 4p. A shell may have gaps between its marks, so its centre is a mean and needn't be a level. Weight in a distant band can pull a mark far out, and the centre too.", "The U lowers the filled states of the shell that it acts on and raises the empty ones, so these figures depend on its size.", "The shares of the highest filled and the lowest empty state are means over any states that are degenerate with them. Those within 0.3 eV can differ, since a flatter band nearby can outweigh that state.", "The rest of the states lies in shells that aren't named, such as most elements' outer s, or in no orbital, as between the atoms. Most metals' empty p shells aren't projected on, so their neighbours' counts and shares take in part of that weight.", "These states are calculated without spin–orbit coupling, which would split Br 4p and Pb 6p.", "The remaining notes are on the crystal's structure and ground state.", "In our tests on five chlorides and bromides, the gap in r²SCAN with a U was up to 1.5 eV too narrow.", "r²SCAN+U+rVV10 can choose the wrong magnetic order, or give one to a crystal that really has none."], "caution": "The crystal's structure or ground state is in some doubt; see the notes after the results.", "structure": {"cell": {"a": 6.487, "c": 7.28}, "sites": [["Pb", "1a", 0, 0, 0], ["Mn", "1b", 0, 0, 0.5], ["Br", "6k", 0.3153, 0, 0.3038]], "relaxed_in": "r²SCAN+U+rVV10 (U = 1.7 eV on Mn)", "starting_structure": "a calculated one from the Alexandria database"}, "values": {"filled_shells": {"Pb 6s": {"electrons_per_atom": 2.0, "centre_eV": -6.64, "lower_mark_eV": -7.9, "upper_mark_eV": -0.8}, "Pb 6p": {"electrons_per_atom": 1.4, "centre_eV": null, "lower_mark_eV": null, "upper_mark_eV": -1.5}, "Mn 3d": {"electrons_per_atom": 5.2, "centre_eV": -4.38, "lower_mark_eV": -5.0, "upper_mark_eV": -2.4}, "Br 4p": {"electrons_per_atom": 5.3, "centre_eV": -1.96, "lower_mark_eV": -3.9, "upper_mark_eV": -0.6}}, "shares_within_0.3_eV_of_the_valence_band_top_percent": {"Br 4p": 85, "Pb 6s": 13, "Mn 3d": 2, "Pb 6p": 1, "the rest": 1}, "shares_within_0.3_eV_of_the_conduction_band_bottom_percent": {"Br 4p": 74, "Mn 3d": 24, "the rest": 1}, "shares_of_the_highest_filled_state_percent": {"Br 4p": 83, "Pb 6s": 15, "Mn 3d": 1}, "shares_of_the_lowest_empty_state_percent": {"Br 4p": 73, "Mn 3d": 25, "the rest": 2}, "other_spins_edge_below_the_valence_band_top_eV": 0.05, "other_spins_edge_above_the_conduction_band_bottom_eV": 2.17, "top_and_bottom_have_opposite_spins": false}, "ground_state": {"method": "r²SCAN+U+rVV10", "program": "our DFT code", "energy_above_hull_meV_per_atom": 167, "magnetic_order": "ferromagnetic"}, "notes_on_the_results": {"notes": ["Part of Pb 6p lies far down, among the s bands, which pull its lower mark down to −14.4 eV, and can pull its centre too, which comes out at −4.05 eV, so neither is given as a value.", "The remaining notes are on the crystal's structure and ground state.", "The crystal's relaxation began in space group C2/m with 8 atoms in the primitive cell, and ended within 0.03 Å of the higher symmetry of space group P-31m.", "The electrons with a U may settle in several states, and this is the lowest that a search found in this cell."]}, "run_times": {"this_property": ["Our DFT code, r²SCAN+U+rVV10 single point with density of states (8 atoms, 100 k-points, 800-point k-mesh for the density of states, spin-polarised): 85 s on 16 vCPUs (Intel Xeon)."]}}